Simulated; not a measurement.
{"formula": "PtZnGe", "space_group": "P4/nmm", "property": "relaxed structure and formation energy", "method": {"name": "r²SCAN", "program": "our DFT code", "known_error": "On alloys and other crystals with few anions or none in our tests, it missed measured formation enthalpies by 0.05 eV per atom and volumes by 1.5% on average. Its competing phases and elements may have used any of our builds. Put on one zero, their energies agreed within 0.13 meV per atom in nine of ten, but about one magnetic run in fifty ended in another state."}, "notes": ["A learned potential took the relaxation's first steps, and DFT finished it. No distortion of lower symmetry was looked for, except any that an order of spins or orbitals brings, so the crystal may be unstable against one.", "The values with spin–orbit coupling rest on a further run, with no atom moved. All the others leave it out. In our tests on six compounds, our DFT code and VASP differed by 0.01 eV per atom on average in the coupling's effect on the formation energy.", "The hull is built from a list of measured and predicted phases of these elements, in the same method. Most of those were relaxed by a learned potential and then loosely by DFT, which in a few left the potential's cell as it was.", "In our tests the cohesive energies of 22 transition metals missed by 0.4 eV per atom on average, and a compound carries its elements' errors in proportion.", "The states at the Fermi level are averaged over about 0.1 eV.", "The formation energy is relative to fcc Pt, hcp Zn and diamond Ge."], "caution": "Some of these results are doubtful; see the notes after them.", "structure": {"origin_choice": 2, "cell": {"a": 3.571, "c": 7.365}, "sites": [["Pt", "2c", 0.25, 0.25, 0.2717], ["Zn", "2a", 0.75, 0.25, 0], ["Ge", "2c", 0.25, 0.25, 0.6246]], "relaxed_in": "r²SCAN", "before_relaxation": {"source": "a calculated one from the Alexandria database", "space_group": "P4/nmm", "origin_choice": 2, "cell": {"a": 3.596, "c": 7.481}, "sites": [["Pt", "2c", 0.25, 0.25, 0.2709], ["Zn", "2a", 0.75, 0.25, 0], ["Ge", "2c", 0.25, 0.25, 0.6225]]}}, "values": {"formation_energy_eV_per_atom": -0.348, "energy_above_hull_meV_per_atom": 80, "cohesive_energy_eV_per_atom": 4.02, "band_gap_eV": 0.0, "states_at_fermi_level_per_eV_per_atom": 0.28, "unenhanced_sommerfeld_coefficient_mJ_per_K2_per_mol_of_atoms": 0.66, "density_g_per_cm3": 11.78, "volume_Å3_per_atom": 15.65, "magnetic_order": "none", "formation_energy_with_spin_orbit_eV_per_atom": -0.329, "band_gap_with_spin_orbit_eV": 0.0, "states_at_fermi_level_with_spin_orbit_per_eV_per_atom": 0.28, "dimensions_of_bonding": 3, "is_polar": false, "nearest_neighbours_Å": {"Zn–Zn": 2.52, "Pt–Ge": 2.6}, "neighbours": {"Pt": "5 Ge (1 at 2.60 and 4 at 2.64 Å) and 4 Zn at 2.68 Å", "Zn": "4 Zn at 2.52 Å and 4 Pt at 2.68 Å", "Ge": "5 Pt (1 at 2.60 and 4 at 2.64 Å) [square pyramid]"}, "shortest_distances_of_other_pairs_Å": {"Ge–Ge": 3.12, "Zn–Ge": 3.29, "Pt–Pt": 3.57}, "lowest_mixture_of_other_formulas": [{"formula": "Pt7Zn12", "space_group": "Pbam", "share_of_atoms": 0.528, "formation_energy_eV_per_atom": -0.542, "structure_is_from": "the Materials Project"}, {"formula": "Pt2Ge3", "space_group": "Pnma", "share_of_atoms": 0.347, "formation_energy_eV_per_atom": -0.408, "structure_is_from": "the Materials Project"}, {"formula": "Ge", "share_of_atoms": 0.125}], "energy_above_that_mixture_meV_per_atom": 80}, "notes_on_the_results": {"notes": ["Another structure of this formula, one from Alexandria in space group F-43m, lies 49 meV per atom below the crystal. That structure has a formation energy of −0.397 eV per atom and 17.3 Å³ per atom, and is listed with 3 atoms in its primitive cell. On its own mesh of k-points, that structure's gap is zero in r²SCAN.", "No lower state came from starting with parallel spins."]}, "run_times": {"relaxation_and_ground_state": ["The learned potential PET-MAD, first guess at the structure, which DFT may not use (6 atoms): 12 s on 4 vCPUs (Intel Xeon).", "Our DFT code, r²SCAN single point, 5 runs (6 atoms): from 7 s (384 k-points, light settings) to 13 s (968 k-points) on 4 vCPUs (Intel Xeon), summing to 48 s.", "Our DFT code, r²SCAN relaxation (6 atoms, 384 k-points, 5 steps): 15 s on 4 vCPUs (Intel Xeon).", "Our DFT code, r²SCAN relaxation (6 atoms, 968 k-points, 5 steps): 14 s on 16 vCPUs (Intel Xeon).", "Our DFT code, r²SCAN single point with band energies (6 atoms, 486 k-points, bands at 214 k-points): 27 s on 4 vCPUs (Intel Xeon).", "Our DFT code, r²SCAN single point with density of states (6 atoms, 216 k-points, 1,728-point k-mesh for the density of states): 15 s on 4 vCPUs (Intel Xeon).", "Our DFT code, r²SCAN+SOC single point with density of states (6 atoms, 216 k-points, 1,728-point k-mesh for the density of states): 11 s on 16 vCPUs (AMD EPYC).", "Together these used 14 vCPU-minutes."]}}